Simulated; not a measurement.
{"material": "amorphous Sb₃₇Ge₃₁Te₂₇Se₅", "family": "selector and phase-change alloys", "design": {"base": "Sb", "second": "Te", "second_percent": 27, "third": "Ge", "third_percent": 31, "fourth": "Se", "fourth_percent": 5}, "nominal_atomic_percent": {"Ge": 31.0, "Sb": 37.0, "Se": 5.0, "Te": 27.0}, "method": "One cell of this glass, which learned potentials quenched from the melt and DFT then relaxed. One cell's values scatter about the glass's. The melts were cooled under a load, which was chosen to bring six trial glasses near their measured densities. So fast a quench leaves more disorder than a real glass has, and the composition may really crystallise or unmix. VASP then calculated the cells in r²SCAN+rVV10 at one k-point, without spin. A cell counts as relaxed if no force is over 0.15 eV/Å. A learned potential proposes how the ions follow a strain or a field, and directions in which it slides are pinned. That can leave one cell's modulus a fifth too high. The moduli are Voigt's averages, an upper bound. Neighbours are counted within 0.4 Å of the sum of their covalent radii but not across four-membered rings, and their means are over the atoms. The mean bond length averages each kind of bond's median. The formation energy is from the elements' crystals and molecules, whose runs had their own cutoff and k-meshes, with no correction. The electrons' responses are plain r²SCAN's. The spectrum is of independent electrons on a finer mesh, with the empty bands raised by HSE06's shift. Tauc's line is fitted where α is 100,000 to 400,000 per cm. The index is at 1550 nm, from that spectrum alone. The index leaves out the defects' absorption, below the Tauc gap or under 0.25 eV in r²SCAN. A nearly gapless cell's index can be a fifth from the others'.", "check_against_measurements": {"summary": "Against measurements on chalcogenide films and glasses, this method's mean error, and its root-mean-square error in a change, were: density 3% low and 4% (32 cases, and 1 with no value); Young's modulus 14% low and 20% (32 cases); index 7% high and 11% (18 cases); dielectric constant κ 4% high and 24% (8 cases, and 2 with no value); Tauc gap 22% low and 29% (27 cases). Over amorphous materials of all sorts, they were 1% high and 2% for 50 bond lengths, and 1% high and 13% for 53 coordination numbers. Between like materials the Tauc gap did no better than predicting no change. There were too few cases to judge dielectric constant κ. No formation energy or thermal conductivity was compared.", "properties": {"density": {"bar": "met", "least_change_taken_as_resolved": "10%"}, "Young's modulus": {"bar": "missed, with an error in a change of 20%, against a bar of 13% and 44% for predicting no change", "least_change_taken_as_resolved": "22%"}, "refractive index": {"bar": "missed, with an error in a change of 11%, against a bar of 3.5% and 22% for predicting no change", "least_change_taken_as_resolved": "13%"}, "mean bond length": {"bar": "missed, with an error in a change of 2.7% among films, against a bar of 2% and 22% for predicting no change", "least_change_taken_as_resolved": "4%"}, "mean coordination number": {"bar": "missed, with an error in a change of 13% (15% among films), against a bar of 10% and 69% for predicting no change", "least_change_taken_as_resolved": "17%"}}, "failed": {"Tauc gap, between like materials": "an error in a change of 29%, against a bar of 9% and 24% for predicting no change"}}, "atoms_in_the_cell": {"Ge": 30, "Sb": 36, "Se": 5, "Te": 26}, "density_g_per_cm3": 5.718, "youngs_modulus_gpa": 32.459, "mean_coordination": 3.134, "mean_bond_length_angstrom": 2.728, "formation_energy_ev_per_atom": 0.077, "refractive_index": 5.202, "tauc_gap_ev": 0.262, "bulk_modulus_gpa": 22.632, "shear_modulus_gpa": 12.871, "hse06_gap_between_levels_at_gamma_ev": 0.335, "failures": ["It gave no response to a field. Its gap in r²SCAN is under 0.25 eV, which is too narrow for a finite field."], "structure_from_the_learned_potential": {"cubic_cell_side_angstrom": 14.291, "positions_angstrom": {"Ge": [[1.522, 13.214, 7.422], [4.602, 9.846, 13.862], [0.785, 3.164, 9.898], [4.256, 1.241, 9.738], [8.808, 9.648, 14.223], [13.516, 0.322, 12.115], [9.68, 12.632, 7.183], [13.172, 1.707, 14.256], [7.111, 0.623, 5.595], [12.701, 0.63, 5.988], [11.56, 0.924, 8.306], [10.92, 12.735, 9.365], [12.107, 8.236, 8.424], [3.035, 13.173, 12.539], [1.298, 4.936, 1.807], [6.046, 5.51, 3.465], [12.984, 11.565, 8.677], [3.609, 12.909, 0.637], [9.742, 9.34, 8.278], [4.435, 3.741, 9.749], [9.555, 1.227, 0.212], [10.025, 5.829, 5.372], [6.272, 11.114, 6.231], [14.253, 12.156, 1.15], [8.657, 10.527, 6.416], [4.71, 9.146, 6.312], [12.569, 10.251, 13.142], [7.762, 3.826, 7.262], [8.05, 6.209, 6.765], [9.912, 2.525, 7.015]], "Sb": [[1.26, 3.339, 7.284], [2.209, 10.763, 1.22], [5.537, 2.642, 6.296], [8.531, 7.193, 9.189], [6.096, 12.098, 0.294], [2.295, 3.792, 4.047], [13.946, 6.979, 6.79], [9.284, 1.755, 4.484], [3.056, 1.074, 7.291], [6.272, 2.088, 12.98], [6.483, 12.784, 4.105], [12.234, 10.479, 1.751], [3.579, 5.055, 7.558], [11.195, 13.102, 12.308], [2.124, 1.258, 11.397], [3.445, 10.385, 3.752], [6.043, 11.016, 10.251], [0.929, 5.566, 11.05], [3.756, 5.178, 11.922], [2.996, 0.601, 2.263], [0.181, 13.081, 5.165], [3.039, 7.024, 1.525], [11.867, 4.332, 6.589], [6.754, 7.732, 4.958], [11.605, 7.105, 0.292], [9.053, 9.34, 4.024], [11.043, 4.708, 13.047], [3.452, 2.771, 13.525], [8.261, 5.079, 13.842], [12.757, 10.955, 6.033], [6.888, 6.255, 11.591], [11.201, 3.093, 1.133], [5.023, 3.028, 3.518], [3.673, 13.17, 4.535], [0.13, 8.535, 2.153], [5.154, 12.673, 8.055]], "Se": [[9.312, 10.86, 10.049], [0.055, 13.417, 9.309], [0.333, 12.426, 13.057], [5.299, 5.715, 1.137], [11.09, 7.859, 4.719]], "Te": [[12.808, 2.703, 4.39], [13.422, 5.934, 2.914], [12.547, 2.586, 10.211], [7.824, 0.005, 8.054], [3.035, 6.55, 4.367], [0.341, 3.901, 13.822], [8.716, 4.591, 3.392], [14.278, 8.052, 13.54], [5.814, 9.69, 2.437], [3.374, 10.742, 11.447], [0.002, 0.381, 2.038], [2.756, 10.982, 7.799], [8.696, 7.346, 1.295], [7.11, 3.653, 9.806], [7.167, 1.429, 1.271], [10.49, 8.572, 12.415], [5.628, 8.5, 8.848], [13.606, 9.536, 10.175], [0.588, 9.224, 5.378], [10.67, 13.521, 4.894], [9.424, 1.007, 11.882], [11.228, 6.001, 9.462], [10.719, 13.299, 0.943], [6.809, 8.932, 12.602], [1.869, 7.132, 8.76], [5.791, 13.677, 12.088]]}}, "structure_relaxed_by_dft": {"cubic_cell_side_angstrom": 14.396, "positions_angstrom": {"Ge": [[1.641, 13.462, 7.358], [4.286, 9.919, 13.954], [0.867, 3.301, 9.826], [4.367, 1.335, 9.769], [8.538, 9.493, 0.121], [13.669, 0.497, 12.038], [9.75, 12.724, 7.232], [13.332, 1.778, 14.232], [7.274, 0.71, 5.682], [12.808, 0.582, 6.043], [11.672, 0.899, 8.376], [11.105, 12.715, 9.339], [12.186, 8.294, 8.474], [2.887, 13.323, 12.588], [1.42, 4.867, 1.818], [5.32, 6.021, 3.617], [13.22, 11.677, 8.646], [3.44, 13.047, 0.613], [9.799, 9.307, 8.442], [4.497, 3.867, 9.788], [9.669, 0.916, 0.149], [10.332, 5.872, 5.52], [6.386, 11.144, 6.436], [14.27, 12.445, 0.976], [8.774, 10.555, 6.592], [4.965, 9.042, 6.508], [12.532, 10.362, 13.215], [7.949, 3.875, 7.415], [8.409, 6.251, 6.991], [10.095, 2.566, 7.156]], "Sb": [[1.381, 3.485, 7.201], [2.045, 10.909, 1.341], [5.724, 2.828, 6.356], [8.597, 7.192, 9.472], [5.906, 12.094, 0.274], [2.518, 2.995, 3.574], [14.053, 7.065, 6.827], [9.537, 1.838, 4.606], [3.204, 1.235, 7.296], [6.325, 2.108, 13.195], [6.679, 12.822, 4.305], [12.125, 10.928, 1.592], [3.701, 5.185, 7.539], [11.412, 13.285, 11.997], [2.152, 1.362, 11.341], [3.386, 10.723, 3.855], [6.036, 11.043, 10.471], [0.98, 5.701, 11.016], [3.807, 5.328, 12.009], [3.953, 0.832, 2.163], [0.247, 13.228, 5.125], [2.722, 7.258, 1.404], [12.108, 4.325, 6.766], [6.972, 7.626, 5.197], [11.505, 6.919, 0.3], [9.108, 9.387, 4.166], [10.809, 4.509, 13.205], [3.372, 2.917, 13.544], [8.072, 4.786, 14.244], [12.922, 11.108, 5.989], [6.905, 6.014, 11.944], [11.261, 2.874, 1.12], [5.48, 3.39, 3.556], [3.911, 13.52, 4.487], [14.365, 8.504, 2.042], [5.281, 12.724, 8.262]], "Se": [[9.502, 10.909, 10.207], [0.236, 13.506, 9.287], [0.275, 12.552, 12.944], [5.168, 5.999, 1.231], [11.216, 7.907, 4.607]], "Te": [[12.98, 2.713, 4.512], [13.608, 5.823, 2.931], [12.735, 2.644, 10.202], [7.987, 0.047, 8.151], [2.941, 6.992, 4.23], [0.319, 4.058, 13.842], [8.805, 4.545, 3.802], [14.194, 8.164, 13.592], [5.755, 9.959, 2.534], [3.277, 10.856, 11.461], [14.39, 0.507, 1.869], [2.88, 11.202, 7.644], [8.705, 7.133, 1.423], [7.183, 3.56, 9.945], [7.25, 1.038, 1.237], [10.412, 8.674, 12.687], [5.722, 8.487, 9.086], [13.668, 9.659, 10.213], [0.643, 9.277, 5.455], [10.778, 13.481, 4.938], [9.455, 0.908, 11.883], [11.383, 6.111, 9.651], [10.005, 12.775, 0.792], [6.535, 8.67, 12.91], [1.917, 7.242, 8.764], [5.716, 13.89, 12.155]]}}, "run_times": ["melt and quench on a learned NEP in LAMMPS, and an anneal on PET-MAD-S 1.6, 6 runs (97 to 103 atoms): 904 to 1,004 s each on 4 vCPUs (AMD EPYC).", "r²SCAN+rVV10 relaxation in VASP, 6 runs (97 to 103 atoms): 517 to 1,790 s each on 16 vCPUs (AMD EPYC, Intel Xeon).", "a step, with no result, 4 runs: 65 to 156 s each on 16 vCPUs (AMD EPYC, Intel Xeon).", "r²SCAN+rVV10 elastic constants in VASP, 6 runs (97 to 103 atoms): 533 to 1,648 s each on 16 vCPUs (AMD EPYC, Intel Xeon).", "HSE06 levels in VASP, 4 runs (97 to 103 atoms): 169 to 218 s each on 16 vCPUs (AMD EPYC, Intel Xeon).", "r²SCAN optical spectrum in VASP, 4 runs (97 to 103 atoms): 488 to 692 s each on 16 vCPUs (AMD EPYC, Intel Xeon)."]}